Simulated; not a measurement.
{"material": "amorphous Al₀.₆Ti₀.₄O₁.₇ on Si", "family": "amorphous insulators on silicon, germanium and other cubic channels", "design": {"channel": "Si", "host": "Al", "guest": "Ti", "share": 0.4, "nitrogen": 0}, "what": "one periodic stack of amorphous Al₀.₆Ti₀.₄O₁.₇ and Si(001), with two interfaces", "formula": "Al28Ti19O96Si88", "method": "A stack is periodic, with two abrupt interfaces on Si(001), and has no native oxide, interlayer, hydrogen or fixed charge. The insulator has just enough extra anions to take the electrons of the faces' cut bonds. The insulator was melted and quenched between the faces by the learned potential PET-MAD, with every mass set to 25 u, under restraints that keep the channel whole, its back bonds free of anions, the anions apart and the film unpolarised. Then r²SCAN relaxed it for up to about eight steps at one k-point, with the channel's inner planes held, and lined up the two sides by the potentials at their atoms. The insulator's edges are medians over 6 cells of the glass alone, which PET-MAD quenched and r²SCAN relaxed. They are from PBE0 with 1/ε∞ of exact exchange, in one snapshot of PET-MAD's zero-point and 300 K vibrations. The channel's edges are HSE06's at r²SCAN's lattice, with the valence edge raised as spin–orbit coupling raises r²SCAN's. The code is our DFT code, but for the channel's lattice and spin–orbit shift and the glass's ε∞, which are VASP's.", "check_against_measurements": {"summary": "This method failed its check, against internal photoemission from one group on 12 channels and photoemission from seven groups on silicon. Between channels, a change in the insulator's conduction edge over the channel's valence edge was 0.68 eV off (root mean square), where 0.5 was allowed and predicting no change gives 0.70. A change of insulator was 0.69 eV off for electrons, against 0.64, and 0.87 for holes, against 0.92. Without silica, both were about twice as far off as predicting no change. Against internal photoemission, the conduction edges of insulators other than silica lay 0.5 eV too low on silicon, on average, and 0.5 eV too high on germanium. Barriers for holes were 0.7 eV too high on average, and Al₂O₃'s and HfO₂'s on silicon 0.9 to 2.3 eV too high. Nine of the alloy channels weren't compared, SiGe among them. The channel's gap, which the barrier for electrons subtracts, is unchecked, as are the density, the permittivity and the bonds.", "properties": {}}, "caveats": ["The potential feels no long-range field, and it sets where the ions near the interface end up, and so the interface's dipole. Melting eight pairs again in r²SCAN moved their mean barriers by up to 0.7 eV, and the standard errors leave that out.", "A stack has a gap if r²SCAN gives it over 0.3 eV at its one k-point. The others are averaged in, and the mean is unsound if they are the majority.", "By our own rule, a cell is partly crystallised if its cations' strongest Bragg peak is over half a perfect crystal's. Glassy ones have 0.15 to 0.4 of it, and some lie between.", "The hybrid's gaps of these glasses can miss those of real films by about 2 eV either way. Silica's is 9.9 eV against a measured 8.9 (Afanas'ev and Stesmans, 2000)."], "why_null": "On silicon, melts by this potential put the conduction edges of Al₂O₃, AlN and ZrO₂ 0.9 to 1.7 eV below those from internal photoemission, so such melts' barriers are left null where the cations are mostly Al or mostly Zr.", "against_photoemission": "This very pair wasn't compared. In the check's Al₂O₃ on Si, the insulator's conduction edge over the channel's valence edge is 1.37 eV below the median of 4 series of measurements (whose values span 0.6 eV), and the barrier for holes is 1.87 eV above the median of 6 series of measurements (whose values span 1.0 eV). This design may miss by another amount.", "this_stack": {"electron_barrier_ev": null, "hole_barrier_ev": null, "r2scan_gap_at_one_k_point_ev": 0.02}, "mean_of_all_stacks": {"electron_barrier_ev": null, "hole_barrier_ev": null, "percent_with_a_gap": 0.0}, "partly_crystallised": false, "strongest_bragg_peak_of_the_cations": 0.193, "mean_atom_of_the_channel_faces": {"bonds_to_insulator_anions": 2.0, "bonds_to_insulator_cations": 0.0, "bonds_along_the_face": 0.0, "share_with_under_four_bonds": 0.0}, "largest_force_left_ev_angstrom": 0.046, "quench_ps": 13.8, "structure_from_learned_potential": {"lattice_angstrom": [[10.88, 0.0, 0.0], [0.0, 10.88, 0.0], [0.0, 0.0, 31.421]], "sites_fractional": [["Si", 0.9784, 0.9739, 0.4365], ["Si", 0.2627, 0.2724, 0.4337], ["Si", 0.0234, 0.5253, 0.4261], ["Si", 0.2243, 0.7317, 0.4305], ["Si", 0.5225, 0.0257, 0.4329], ["Si", 0.7113, 0.2501, 0.4389], ["Si", 0.4673, 0.4799, 0.4303], ["Si", 0.7663, 0.77, 0.4373], ["Si", 0.1277, 0.376, 0.3869], ["Si", 0.3711, 0.1258, 0.3914], ["Si", 0.1166, 0.8753, 0.389], ["Si", 0.3685, 0.6266, 0.3878], ["Si", 0.6155, 0.3773, 0.3885], ["Si", 0.8707, 0.133, 0.3976], ["Si", 0.6281, 0.878, 0.3914], ["Si", 0.8687, 0.6306, 0.39], ["Si", 0.9958, 0.2469, 0.3484], ["Si", 0.2481, 0.9995, 0.3475], ["Si", 0.9965, 0.7492, 0.3454], ["Si", 0.2505, 0.5004, 0.3441], ["Si", 0.4959, 0.2472, 0.3459], ["Si", 0.7536, 0.0052, 0.3486], ["Si", 0.5016, 0.7521, 0.3476], ["Si", 0.7479, 0.4999, 0.3471], ["Si", 0.125, 0.125, 0.303], ["Si", 0.375, 0.375, 0.303], ["Si", 0.125, 0.625, 0.303], ["Si", 0.375, 0.875, 0.303], ["Si", 0.625, 0.125, 0.303], ["Si", 0.875, 0.375, 0.303], ["Si", 0.625, 0.625, 0.303], ["Si", 0.875, 0.875, 0.303], ["Si", 0.0, 0.0, 0.2597], ["Si", 0.25, 0.25, 0.2597], ["Si", 0.0, 0.5, 0.2597], ["Si", 0.25, 0.75, 0.2597], ["Si", 0.5, 0.0, 0.2597], ["Si", 0.75, 0.25, 0.2597], ["Si", 0.5, 0.5, 0.2597], ["Si", 0.75, 0.75, 0.2597], ["Si", 0.125, 0.375, 0.2164], ["Si", 0.375, 0.125, 0.2164], ["Si", 0.125, 0.875, 0.2164], ["Si", 0.375, 0.625, 0.2164], ["Si", 0.625, 0.375, 0.2164], ["Si", 0.875, 0.125, 0.2164], ["Si", 0.625, 0.875, 0.2164], ["Si", 0.875, 0.625, 0.2164], ["Si", 0.0, 0.25, 0.1731], ["Si", 0.25, 0.0, 0.1731], ["Si", 0.0, 0.75, 0.1731], ["Si", 0.25, 0.5, 0.1731], ["Si", 0.5, 0.25, 0.1731], ["Si", 0.75, 0.0, 0.1731], ["Si", 0.5, 0.75, 0.1731], ["Si", 0.75, 0.5, 0.1731], ["Si", 0.125, 0.125, 0.1298], ["Si", 0.375, 0.375, 0.1298], ["Si", 0.125, 0.625, 0.1298], ["Si", 0.375, 0.875, 0.1298], ["Si", 0.625, 0.125, 0.1298], ["Si", 0.875, 0.375, 0.1298], ["Si", 0.625, 0.625, 0.1298], ["Si", 0.875, 0.875, 0.1298], ["Si", 0.0016, 0.9921, 0.0883], ["Si", 0.2507, 0.2552, 0.0867], ["Si", 0.001, 0.4968, 0.0845], ["Si", 0.258, 0.745, 0.0858], ["Si", 0.5006, 0.9964, 0.0865], ["Si", 0.747, 0.2539, 0.0867], ["Si", 0.5006, 0.4987, 0.0833], ["Si", 0.7556, 0.7456, 0.0846], ["Si", 0.1267, 0.372, 0.04], ["Si", 0.3787, 0.1306, 0.0455], ["Si", 0.1227, 0.8619, 0.0451], ["Si", 0.3853, 0.6309, 0.0374], ["Si", 0.6257, 0.3721, 0.0384], ["Si", 0.8721, 0.1189, 0.0494], ["Si", 0.6245, 0.8687, 0.043], ["Si", 0.8783, 0.6169, 0.0382], ["Si", 0.0117, 0.2129, 0.0045], ["Si", 0.228, 0.0169, 0.011], ["Si", 0.0298, 0.7205, 0.996], ["Si", 0.2399, 0.5184, 0.9976], ["Si", 0.5241, 0.2185, 0.9954], ["Si", 0.7329, 0.016, 0.0048], ["Si", 0.5424, 0.7321, 0.9898], ["Si", 0.7373, 0.5064, 0.9924], ["Ti", 0.2251, 0.8967, 0.6755], ["Ti", 0.1058, 0.7158, 0.8173], ["O", 0.3795, 0.3397, 0.7876], ["O", 0.1765, 0.7572, 0.7626], ["Al", 0.9709, 0.0226, 0.7347], ["Ti", 0.8899, 0.2161, 0.5745], ["O", 0.4958, 0.1252, 0.7423], ["O", 0.3427, 0.0391, 0.806], ["O", 0.8688, 0.4077, 0.551], ["Al", 0.5948, 0.8158, 0.8938], ["O", 0.3045, 0.9784, 0.9693], ["O", 0.3688, 0.3739, 0.4454], ["O", 0.0005, 0.8002, 0.8567], ["O", 0.083, 0.5302, 0.7351], ["O", 0.1456, 0.5703, 0.8361], ["O", 0.0565, 0.8587, 0.6353], ["Ti", 0.0675, 0.9709, 0.8561], ["Al", 0.6118, 0.5703, 0.6052], ["Ti", 0.5648, 0.2499, 0.7074], ["O", 0.1849, 0.091, 0.559], ["O", 0.6358, 0.5269, 0.5492], ["O", 0.9, 0.0328, 0.681], ["O", 0.5816, 0.9063, 0.7748], ["Al", 0.1231, 0.2736, 0.8847], ["Al", 0.2208, 0.6249, 0.7304], ["O", 0.2358, 0.0736, 0.654], ["Al", 0.5552, 0.7646, 0.8118], ["Ti", 0.8356, 0.6982, 0.8477], ["O", 0.3843, 0.2756, 0.685], ["O", 0.792, 0.8607, 0.6427], ["O", 0.1003, 0.1525, 0.8455], ["O", 0.2173, 0.8623, 0.8273], ["O", 0.651, 0.9972, 0.8895], ["Ti", 0.2357, 0.4329, 0.8124], ["Ti", 0.0073, 0.3983, 0.5193], ["O", 0.7825, 0.4425, 0.949], ["O", 0.637, 0.6159, 0.9824], ["O", 0.3452, 0.9121, 0.5528], ["O", 0.5587, 0.423, 0.7195], ["O", 0.2359, 0.4282, 0.6269], ["O", 0.7082, 0.262, 0.738], ["Ti", 0.4587, 0.5094, 0.7617], ["Al", 0.2467, 0.1869, 0.6959], ["Ti", 0.0594, 0.3945, 0.6476], ["Ti", 0.5655, 0.1457, 0.8902], ["O", 0.0618, 0.9971, 0.7895], ["O", 0.1309, 0.4772, 0.5434], ["O", 0.3502, 0.5424, 0.7046], ["O", 0.283, 0.7881, 0.4728], ["Al", 0.7146, 0.3858, 0.5345], ["O", 0.8728, 0.8717, 0.4493], ["O", 0.2343, 0.2265, 0.9238], ["Al", 0.051, 0.7072, 0.6567], ["Ti", 0.373, 0.3651, 0.9146], ["O", 0.2923, 0.6581, 0.5858], ["O", 0.8318, 0.9287, 0.7455], ["O", 0.1224, 0.6268, 0.4439], ["Ti", 0.3, 0.0422, 0.5941], ["O", 0.7477, 0.5599, 0.6306], ["O", 0.1176, 0.109, 0.9937], ["O", 0.9331, 0.9985, 0.8946], ["O", 0.4238, 0.156, 0.59], ["Ti", 0.7144, 0.4199, 0.7579], ["O", 0.7798, 0.5478, 0.8559], ["O", 0.1979, 0.2282, 0.4775], ["O", 0.7095, 0.7121, 0.4803], ["O", 0.9824, 0.1841, 0.7486], ["O", 0.889, 0.4275, 0.7692], ["Al", 0.826, 0.5561, 0.6758], ["Al", 0.5028, 0.9608, 0.7309], ["O", 0.4955, 0.475, 0.6255], ["O", 0.7648, 0.5651, 0.7281], ["O", 0.5356, 0.1842, 0.8365], ["O", 0.509, 0.6612, 0.7711], ["Al", 0.7381, 0.9324, 0.7915], ["O", 0.9948, 0.2864, 0.6126], ["O", 0.4814, 0.2465, 0.9446], ["Al", 0.6318, 0.8647, 0.6324], ["O", 0.9448, 0.6762, 0.7944], ["O", 0.4783, 0.8592, 0.8514], ["O", 0.5262, 0.7941, 0.9437], ["O", 0.4735, 0.9683, 0.4767], ["O", 0.3476, 0.9137, 0.7215], ["O", 0.6072, 0.9878, 0.5983], ["O", 0.0569, 0.5719, 0.6247], ["Al", 0.592, 0.6365, 0.5072], ["O", 0.2559, 0.3693, 0.8662], ["O", 0.2266, 0.1329, 0.7488], ["O", 0.6201, 0.1329, 0.4471], ["Al", 0.185, 0.5429, 0.5895], ["Ti", 0.377, 0.4344, 0.661], ["Al", 0.7961, 0.0719, 0.8744], ["Al", 0.8774, 0.871, 0.928], ["O", 0.572, 0.6682, 0.8603], ["O", 0.1346, 0.6176, 0.9831], ["O", 0.1957, 0.7219, 0.6821], ["O", 0.7696, 0.7862, 0.8964], ["O", 0.4859, 0.7421, 0.5299], ["O", 0.7268, 0.7818, 0.8132], ["O", 0.5046, 0.4267, 0.8863], ["O", 0.2012, 0.9779, 0.8906], ["Ti", 0.0117, 0.3556, 0.7386], ["Al", 0.2834, 0.0743, 0.9267], ["O", 0.8968, 0.0607, 0.5909], ["O", 0.6303, 0.1149, 0.9862], ["O", 0.4132, 0.0604, 0.8935], ["O", 0.705, 0.2476, 0.5691], ["O", 0.1108, 0.9479, 0.7156], ["Ti", 0.4009, 0.7757, 0.5856], ["Al", 0.427, 0.1793, 0.7939], ["O", 0.1313, 0.3043, 0.6913], ["O", 0.9854, 0.7802, 0.9521], ["O", 0.9863, 0.3451, 0.8902], ["O", 0.9693, 0.4531, 0.4677], ["O", 0.931, 0.2416, 0.9639], ["Al", 0.7737, 0.9338, 0.6941], ["Al", 0.3955, 0.8559, 0.5024], ["Al", 0.9278, 0.9563, 0.6317], ["O", 0.9251, 0.4218, 0.6834], ["O", 0.7477, 0.2153, 0.8963], ["Al", 0.1176, 0.1249, 0.5093], ["O", 0.1214, 0.3334, 0.7868], ["O", 0.9922, 0.2221, 0.5266], ["O", 0.7219, 0.3249, 0.4835], ["O", 0.3131, 0.4637, 0.9554], ["Al", 0.3468, 0.9516, 0.8547], ["O", 0.3001, 0.5571, 0.7785], ["O", 0.6057, 0.4571, 0.801], ["Al", 0.9296, 0.5963, 0.747], ["Ti", 0.5874, 0.149, 0.6008], ["Ti", 0.223, 0.9363, 0.7694], ["O", 0.5212, 0.5393, 0.4725], ["Al", 0.6158, 0.5148, 0.8566], ["O", 0.0513, 0.0121, 0.479], ["Al", 0.8595, 0.3204, 0.9224], ["O", 0.5588, 0.7303, 0.6129], ["O", 0.7983, 0.9512, 0.9658], ["O", 0.8049, 0.0446, 0.8209], ["Al", 0.1057, 0.1659, 0.7886], ["O", 0.9309, 0.6758, 0.6926], ["O", 0.6096, 0.9239, 0.6878], ["O", 0.3446, 0.8834, 0.6295], ["O", 0.6141, 0.1919, 0.656]]}, "structure_after_r2scan": {"lattice_angstrom": [[10.88, 0.0, 0.0], [0.0, 10.88, 0.0], [0.0, 0.0, 31.421]], "sites_fractional": [["Si", 0.979, 0.975, 0.4369], ["Si", 0.2627, 0.2745, 0.4341], ["Si", 0.0246, 0.5266, 0.4263], ["Si", 0.2246, 0.7322, 0.4315], ["Si", 0.5231, 0.0272, 0.4325], ["Si", 0.7122, 0.2497, 0.4389], ["Si", 0.4677, 0.4803, 0.4308], ["Si", 0.7674, 0.7724, 0.4373], ["Si", 0.1276, 0.3768, 0.387], ["Si", 0.3706, 0.1272, 0.3917], ["Si", 0.1179, 0.8765, 0.3896], ["Si", 0.3697, 0.6284, 0.3886], ["Si", 0.6166, 0.3785, 0.3889], ["Si", 0.8715, 0.134, 0.3978], ["Si", 0.6286, 0.8792, 0.3913], ["Si", 0.869, 0.6313, 0.3904], ["Si", 0.9964, 0.2474, 0.3484], ["Si", 0.2487, 1.0, 0.3476], ["Si", 0.9976, 0.7499, 0.346], ["Si", 0.2517, 0.5015, 0.3447], ["Si", 0.4967, 0.2481, 0.3464], ["Si", 0.7545, 0.0058, 0.3488], ["Si", 0.5024, 0.7527, 0.3476], ["Si", 0.7487, 0.5006, 0.3472], ["Si", 0.125, 0.125, 0.303], ["Si", 0.375, 0.375, 0.303], ["Si", 0.125, 0.625, 0.303], ["Si", 0.375, 0.875, 0.303], ["Si", 0.625, 0.125, 0.303], ["Si", 0.875, 0.375, 0.303], ["Si", 0.625, 0.625, 0.303], ["Si", 0.875, 0.875, 0.303], ["Si", 0.0, 0.0, 0.2597], ["Si", 0.25, 0.25, 0.2597], ["Si", 0.0, 0.5, 0.2597], ["Si", 0.25, 0.75, 0.2597], ["Si", 0.5, 0.0, 0.2597], ["Si", 0.75, 0.25, 0.2597], ["Si", 0.5, 0.5, 0.2597], ["Si", 0.75, 0.75, 0.2597], ["Si", 0.125, 0.375, 0.2164], ["Si", 0.375, 0.125, 0.2164], ["Si", 0.125, 0.875, 0.2164], ["Si", 0.375, 0.625, 0.2164], ["Si", 0.625, 0.375, 0.2164], ["Si", 0.875, 0.125, 0.2164], ["Si", 0.625, 0.875, 0.2164], ["Si", 0.875, 0.625, 0.2164], ["Si", 0.0, 0.25, 0.1731], ["Si", 0.25, 0.0, 0.1731], ["Si", 0.0, 0.75, 0.1731], ["Si", 0.25, 0.5, 0.1731], ["Si", 0.5, 0.25, 0.1731], ["Si", 0.75, 0.0, 0.1731], ["Si", 0.5, 0.75, 0.1731], ["Si", 0.75, 0.5, 0.1731], ["Si", 0.125, 0.125, 0.1298], ["Si", 0.375, 0.375, 0.1298], ["Si", 0.125, 0.625, 0.1298], ["Si", 0.375, 0.875, 0.1298], ["Si", 0.625, 0.125, 0.1298], ["Si", 0.875, 0.375, 0.1298], ["Si", 0.625, 0.625, 0.1298], ["Si", 0.875, 0.875, 0.1298], ["Si", 0.0015, 0.9923, 0.0885], ["Si", 0.2516, 0.2544, 0.0869], ["Si", 0.0016, 0.4965, 0.0847], ["Si", 0.2582, 0.745, 0.0861], ["Si", 0.5016, 0.996, 0.0866], ["Si", 0.7476, 0.253, 0.087], ["Si", 0.501, 0.499, 0.0837], ["Si", 0.7562, 0.745, 0.0849], ["Si", 0.1274, 0.3712, 0.0404], ["Si", 0.3785, 0.1291, 0.0457], ["Si", 0.1228, 0.862, 0.0456], ["Si", 0.3872, 0.6322, 0.0377], ["Si", 0.6258, 0.3722, 0.039], ["Si", 0.8734, 0.1198, 0.0494], ["Si", 0.6264, 0.8692, 0.0431], ["Si", 0.8787, 0.6169, 0.0384], ["Si", 0.0141, 0.2131, 0.005], ["Si", 0.2284, 0.0157, 0.0114], ["Si", 0.0312, 0.7206, 0.9973], ["Si", 0.2401, 0.5192, 0.9999], ["Si", 0.5247, 0.2185, 0.9971], ["Si", 0.7342, 0.017, 0.0054], ["Si", 0.5435, 0.7325, 0.9913], ["Si", 0.7368, 0.5067, 0.9936], ["Ti", 0.2283, 0.9002, 0.6764], ["Ti", 0.106, 0.7217, 0.8169], ["O", 0.383, 0.3447, 0.7893], ["O", 0.1798, 0.7595, 0.7631], ["Al", 0.9731, 0.0282, 0.735], ["Ti", 0.8892, 0.2194, 0.5752], ["O", 0.5, 0.133, 0.7442], ["O", 0.3427, 0.0496, 0.8075], ["O", 0.8706, 0.4091, 0.5508], ["Al", 0.5947, 0.8208, 0.8951], ["O", 0.3037, 0.9769, 0.9693], ["O", 0.3683, 0.3758, 0.4462], ["O", 0.0019, 0.8062, 0.8564], ["O", 0.085, 0.5338, 0.7355], ["O", 0.1475, 0.576, 0.8358], ["O", 0.0584, 0.8618, 0.6353], ["Ti", 0.067, 0.9778, 0.856], ["Al", 0.6132, 0.5746, 0.6053], ["Ti", 0.568, 0.2567, 0.7088], ["O", 0.1871, 0.0925, 0.5596], ["O", 0.6385, 0.5304, 0.5497], ["O", 0.9043, 0.0382, 0.6808], ["O", 0.5827, 0.914, 0.7762], ["Al", 0.1228, 0.2783, 0.8856], ["Al", 0.2224, 0.6277, 0.7307], ["O", 0.2398, 0.0771, 0.6547], ["Al", 0.557, 0.7713, 0.8127], ["Ti", 0.8365, 0.7043, 0.8485], ["O", 0.3865, 0.281, 0.686], ["O", 0.793, 0.8668, 0.6435], ["O", 0.1019, 0.1583, 0.8458], ["O", 0.2177, 0.8695, 0.8268], ["O", 0.6496, 0.9982, 0.891], ["Ti", 0.2361, 0.4375, 0.8133], ["Ti", 0.0094, 0.3982, 0.5191], ["O", 0.7812, 0.4426, 0.9499], ["O", 0.6374, 0.6164, 0.9826], ["O", 0.3516, 0.9173, 0.5531], ["O", 0.5614, 0.4277, 0.7212], ["O", 0.2365, 0.4323, 0.6272], ["O", 0.7119, 0.2685, 0.7393], ["Ti", 0.461, 0.514, 0.763], ["Al", 0.2491, 0.1913, 0.6961], ["Ti", 0.0592, 0.3993, 0.6481], ["Ti", 0.5647, 0.1473, 0.8932], ["O", 0.0606, 0.0035, 0.7901], ["O", 0.1314, 0.4767, 0.5443], ["O", 0.3518, 0.5453, 0.705], ["O", 0.2822, 0.7878, 0.4743], ["Al", 0.7164, 0.3884, 0.5343], ["O", 0.8735, 0.8735, 0.4503], ["O", 0.2354, 0.2291, 0.9237], ["Al", 0.0532, 0.7114, 0.657], ["Ti", 0.3735, 0.3693, 0.9159], ["O", 0.2931, 0.6622, 0.5869], ["O", 0.8314, 0.9393, 0.7457], ["O", 0.1229, 0.6269, 0.4449], ["Ti", 0.3032, 0.045, 0.5946], ["O", 0.7482, 0.564, 0.6312], ["O", 0.1191, 0.1085, 0.9933], ["O", 0.935, 0.0013, 0.8956], ["O", 0.4245, 0.162, 0.5919], ["Ti", 0.7189, 0.4258, 0.7598], ["O", 0.7824, 0.5537, 0.8569], ["O", 0.197, 0.2316, 0.4781], ["O", 0.7099, 0.714, 0.4802], ["O", 0.983, 0.1898, 0.7491], ["O", 0.8913, 0.4344, 0.7703], ["Al", 0.8266, 0.5618, 0.6763], ["Al", 0.506, 0.9688, 0.732], ["O", 0.4976, 0.4794, 0.6265], ["O", 0.7656, 0.5697, 0.7287], ["O", 0.5366, 0.1914, 0.8397], ["O", 0.5097, 0.667, 0.7723], ["Al", 0.7399, 0.9385, 0.7921], ["O", 0.9928, 0.2892, 0.6138], ["O", 0.4824, 0.2495, 0.9457], ["Al", 0.6327, 0.8697, 0.6333], ["O", 0.9458, 0.6821, 0.7943], ["O", 0.4768, 0.8634, 0.8521], ["O", 0.5285, 0.7968, 0.9452], ["O", 0.473, 0.9679, 0.4757], ["O", 0.3529, 0.9206, 0.7222], ["O", 0.6083, 0.9941, 0.5997], ["O", 0.0582, 0.5763, 0.6249], ["Al", 0.5928, 0.6381, 0.5071], ["O", 0.2548, 0.3753, 0.8672], ["O", 0.2257, 0.1363, 0.7485], ["O", 0.6198, 0.134, 0.4477], ["Al", 0.1858, 0.5466, 0.5896], ["Ti", 0.3765, 0.4382, 0.6612], ["Al", 0.7956, 0.0729, 0.8767], ["Al", 0.8815, 0.8733, 0.9294], ["O", 0.5765, 0.6756, 0.8612], ["O", 0.1357, 0.6176, 0.9841], ["O", 0.1977, 0.725, 0.6827], ["O", 0.7732, 0.7913, 0.8968], ["O", 0.4873, 0.7437, 0.5301], ["O", 0.729, 0.7876, 0.8132], ["O", 0.5036, 0.4359, 0.8877], ["O", 0.2003, 0.9819, 0.8909], ["Ti", 0.0136, 0.3594, 0.7379], ["Al", 0.2817, 0.0761, 0.9279], ["O", 0.8959, 0.0637, 0.591], ["O", 0.6299, 0.1149, 0.9866], ["O", 0.4128, 0.0629, 0.8949], ["O", 0.7048, 0.253, 0.5703], ["O", 0.111, 0.9506, 0.7167], ["Ti", 0.4025, 0.7799, 0.5861], ["Al", 0.4311, 0.1856, 0.7963], ["O", 0.1343, 0.3089, 0.6916], ["O", 0.9878, 0.7809, 0.9531], ["O", 0.9843, 0.3472, 0.8904], ["O", 0.9692, 0.4535, 0.4678], ["O", 0.9349, 0.2413, 0.9639], ["Al", 0.7757, 0.9434, 0.6939], ["Al", 0.397, 0.8568, 0.5025], ["Al", 0.9304, 0.9595, 0.6317], ["O", 0.9243, 0.4271, 0.6842], ["O", 0.7471, 0.2152, 0.8986], ["Al", 0.1183, 0.1266, 0.5098], ["O", 0.1239, 0.3379, 0.7869], ["O", 0.9933, 0.2224, 0.5278], ["O", 0.7252, 0.3234, 0.4839], ["O", 0.3124, 0.4646, 0.9567], ["Al", 0.3461, 0.9573, 0.8549], ["O", 0.3027, 0.5598, 0.7786], ["O", 0.6082, 0.4638, 0.8029], ["Al", 0.9311, 0.599, 0.7474], ["Ti", 0.588, 0.1548, 0.6021], ["Ti", 0.2237, 0.9417, 0.7684], ["O", 0.5232, 0.5379, 0.4733], ["Al", 0.6175, 0.5214, 0.8586], ["O", 0.0518, 0.0137, 0.4795], ["Al", 0.8598, 0.3215, 0.9238], ["O", 0.5608, 0.735, 0.6135], ["O", 0.7993, 0.9558, 0.9654], ["O", 0.8065, 0.0472, 0.823], ["Al", 0.1071, 0.1713, 0.7889], ["O", 0.9335, 0.6789, 0.6931], ["O", 0.6111, 0.9317, 0.6885], ["O", 0.3487, 0.8877, 0.6297], ["O", 0.6171, 0.1977, 0.6574]]}, "definitions": "The barrier for holes is the channel's valence edge less the insulator's, and that for electrons is the insulator's conduction edge less the channel's. By our own rule, the glass's valence edge passes over one filled level for every 20 anions, which in oxides usually puts it 0.2 to 0.7 eV under the highest, and with nitrogen can put it further. Its conduction edge passes over up to as many empty levels that are spread over fewer than ten atoms.", "run_times": ["r²SCAN and HSE06 on the channel's crystal in our DFT code (8 atoms): 26 s on 16 vCPUs (Intel Xeon).", "melt, quench and vibrations of the glass with PET-MAD, 6 runs (116 atoms): 2,642 to 3,675 s each on 4 vCPUs (AMD EPYC).", "r²SCAN relaxation of the glass in our DFT code, 6 runs (116 atoms): 158 to 396 s each on 16 vCPUs (AMD EPYC, Intel Xeon).", "levels of the glass in our DFT code, once with HSE06 and twice with dielectric-dependent PBE0, 6 runs (116 atoms): 231 to 496 s each on 16 vCPUs (AMD EPYC, Intel Xeon).", "melt and quench of the insulator on the channel with PET-MAD, 10 runs (231 atoms): 546 to 1,390 s each on 16 vCPUs (AMD EPYC, Intel Xeon).", "r²SCAN relaxation of the stack in our DFT code, 10 runs (231 atoms): 134 to 501 s each on 16 vCPUs (AMD EPYC, Intel Xeon)."]}